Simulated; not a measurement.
{"formula": "BaAuZn2", "space_group": "R3m", "property": "electric field gradients and quadrupole couplings", "method": {"name": "r²SCAN", "program": "dft", "known_error": "These runs use's own PAW data, which differ from the ground state's."}, "notes": ["The gradients are for atoms at rest. Vzz is the tensor's principal value of largest size. A coupling is the size of eQVzz/h, for the isotope's tabulated quadrupole moment Q (Stone, IAEA, INDC(NDS)-0833, 2021). A site's number counts its element's sites in the structure's order.", "Spin–orbit coupling is left out, which can move the gradients at and beside Au. In our tests it moved some heavy elements' by next to nothing, and Bi's in Bi₂Se₃ by over half."], "caution": "Some of these results are doubtful; see the notes after them.", "values": {"sites": {"Ba": {"Vzz_1e21_V_per_m2": -14.2, "asymmetry": 0.0, "isotope": "137Ba", "quadrupole_coupling_size_MHz": 81.2, "highest_NQR_line_MHz": 40.6}, "Au": {"Vzz_1e21_V_per_m2": 32.6, "asymmetry": 0.0, "Vzz_axis": "along c", "isotope": "197Au", "quadrupole_coupling_size_MHz": 431, "highest_NQR_line_MHz": 216}, "Zn1": {"Vzz_1e21_V_per_m2": 8.4, "asymmetry": 0.0, "isotope": "67Zn", "quadrupole_coupling_size_MHz": 24.8, "highest_NQR_line_MHz": 7.44}, "Zn2": {"Vzz_1e21_V_per_m2": 7.06, "asymmetry": 0.0, "isotope": "67Zn", "quadrupole_coupling_size_MHz": 20.8, "highest_NQR_line_MHz": 6.25}}}, "structure": {"cell": {"a": 4.497, "c": 17.327}, "sites": [["Ba", "3a", 0, 0, 0], ["Au", "3a", 0, 0, 0.1938], ["Zn", "3a", 0, 0, 0.5071], ["Zn", "3a", 0, 0, 0.8098]], "relaxed_in": "r²SCAN", "starting_structure": "a calculated one from the Alexandria database"}, "ground_state": {"method": "r²SCAN", "program": "dft", "energy_above_hull_meV_per_atom": 53, "magnetic_order": "none"}, "notes_on_the_results": {"notes": ["By Löwdin's projections in the DFT code, Au's d orbitals hold 9.74 electrons, and dxy + dx²−y² − (dxz + dyz)/2 − dz² is −0.02, with z along the axis of Vzz. These counts move charge from anions to cations, so they compare only between sites with like neighbours, and to about 0.03 electron. A positive imbalance makes Vzz more positive, but uneven p orbitals, which aren't counted, often outweigh it.", "The gradient at Au is less sure than the known error says. Those of linear gold(I) were 11 to 38% too small, and those of square-planar gold(III) up to 1.9 mm/s off, most of all where the measured one is near zero.", "At Ba, Zn1 and Zn2, a coarser mesh of k-points may change the gradient by up to a quarter, or by 0.04 × 10²¹ V/m² where it is small."]}, "run_times": {"this_property": ["r²SCAN single point with electric field gradients (4 atoms, 12,800 k-points): 2.3 min on 4 vCPUs (Intel Xeon).", "r²SCAN single point with electric field gradients on a coarser k-mesh as a check (4 atoms, 5,324 k-points): 58 s on 4 vCPUs (Intel Xeon).", "r²SCAN single point (4 atoms, 2,560 k-points): 49 s on 4 vCPUs (Intel Xeon).", "Together these used 16 vCPU-minutes."]}}